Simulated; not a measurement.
{"fragment": "CCHCHCCHCHCHCO", "formula": "C8H5O", "face": "Rh(211)", "about": "Part of a network of reactions for the thermal atomic layer deposition of Rh on itself. The slab was cut from the crystal at rev-vdW-DF2's lattice (a = 3.811 Å), and is 8.4 Å thick, with its lowest 50% of atoms held. It has (111) terraces three atoms wide, between (100) steps. In rev-vdW-DF2's tests of this slab with Cl, CO and an adatom, a finer k-mesh than the energies' moved an energy of adsorption by up to 0.02 eV (1.3%), a wider cell (where the site was the same) by 0.006 eV (0.4%), and more held layers by 0.03 eV (1.7%), where the percentages are of those energies' mean size. The clean slab has no moment in rev-vdW-DF2, but r²SCAN+rVV10 has a magnetic state that is 2 meV an atom lower, which isn't used.", "method": "Plane-wave PAW DFT. rev-vdW-DF2 made the structures and vibrations, from starts that learned potentials proposed, and r²SCAN+rVV10, optB88-vdW and RPBE are single points on those structures. optB88-vdW is close kin to rev-vdW-DF2, so their agreement shows little, and RPBE has no dispersion, so it binds large fragments too weakly. A star marks what is adsorbed. Each fragment is alone in its cell on a clean face, where a film that grows is crowded and rough. Energies are electronic, with no zero-point energy unless they say so. The slab is Rh72, with its lowest 36 atoms held, in a cell of 1.07 nm² by 25 Å, with a dipole correction. Its k-mesh is 2×2 shifted for structures and 3×3 for energies, which are extrapolated from a Gaussian smearing of 0.2 eV. Each energy had a search for lower electronic states. rev-vdW-DF2's also tested for a magnet, and the other methods have spin only where it found one. Free molecules and solids were relaxed in rev-vdW-DF2 too, in cells and meshes of their own, and each method has one cutoff for them and the slab. Atoms count as bonded within 1.22 times the sum of their covalent radii plus 0.1 Å, and hollows of different stacking aren't told apart. Wavenumbers are with the slab held still, so by the reduced mass the stretch of a bond to one of its atoms is too low, by up to about half where that atom is much the lighter.", "search": "The learned potential PET-MAD relaxed 112 starts, which were made by docking it at random sites. It then tried 96 changes to the lowest. Another learned potential relaxed 144 more starts. DFT relaxed 5 of the proposed structures.", "known_errors": ["Against 9 binding energies of H, O and small molecules on Ru, Rh and Ir, derived from measurements, the mean absolute error was 0.33 eV (29% of the mean size) in rev-vdW-DF2, 0.49 (43%) in r²SCAN+rVV10, 0.33 (29%) in optB88-vdW and 0.29 (25%) in RPBE. In rev-vdW-DF2, all of them were too strong. RPBE's error is mostly that of NH₃ and two alkanes, which it binds too weakly or not at all. In rev-vdW-DF2, 7 differences between them of over 0.2 eV (0.61 on average) were 25% off, and 100% had the right sign. So rev-vdW-DF2 missed our pass mark (0.2 eV and 25%, with differences under 50% off and 85% right in sign). Trends between faces are barely tested. No measured case had a halogen, a precursor or a large ligand, or was on Mo or a compound.", "A random 75 early fragments were searched again, about three times as hard and from another seed. In rev-vdW-DF2 that found a state over 0.1 eV lower (3% of a mean formation energy) in 6 of them, by at most 0.8 eV. The larger ones among them had had about 50 to 65 starts on PET-MAD, where later ones have 112."], "first_starts_that_became_something_else_on_PET-MAD": {"cyclo[CCH(CHCHCO)CH(C)CH]*": 1, "cyclo[C(O)CCHCHCCHCHCH]*": 1, "CCHCHCCHCCHCO* + H*": 1, "cyclo[C(CHCHC)CHCHCHCO]*": 1, "others": 7}, "formation_energy_eV": {"reaction": "8 CH4(g) + H2O(g) → CCHCHCCHCHCHCO* + 14.5 H2(g)", "rev-vdW-DF2": 7.53, "r²SCAN+rVV10": 8.32, "optB88-vdW": 7.75, "RPBE": 10.97, "range": "3.44 eV, 40% of their mean size (0.79 eV without RPBE)", "signs": "agree"}, "in_rev-vdW-DF2": {"bonded": "C to 3 Rh (×2); C to 1 Rh (×5); C to 2 Rh; O to 1 Rh", "bonds_to_the_slab_Å": {"C1–Rh(s)": [1.99, 2.0, 2.05], "C2–Rh(s)": [2.15], "C4–Rh(s)": [2.32], "C6–Rh(s)": [2.07, 2.1], "C7–Rh(s)": [2.24], "C9–Rh(s)": [2.18], "C11–Rh(s)": [2.19], "C13–Rh(s)": [2.08, 2.19, 2.42], "O14–Rh(s)": [2.08]}, "own_bonds_Å": {"C1–C2": 1.45, "C2–C4": 1.46, "C4–C6": 1.48, "C6–C7": 1.48, "C7–C9": 1.43, "C9–C11": 1.45, "C11–C13": 1.44, "C13–O14": 1.28}, "bader_charge_e": -1.04, "bader_charges_e": {"C1": -0.32, "C2": -0.07, "C4": -0.09, "C6": -0.18, "C7": -0.07, "C9": -0.06, "C11": -0.07, "C13": 0.57, "O14": -1.02}, "work_function_eV": {"clean": 5.15, "with_it": 4.6}, "d_band_centre_of_the_bonded_atoms_when_clean_eV": -1.78, "largest_move_of_a_slab_atom_Å": 0.23, "wavenumbers_cm-1": "125 168 192 255 294 324 344 351 373 389 419 425 447 468 491 537 553 641 726 758 774 796 850 891 922 934 1003 1068 1090 1135 1158 1257 1267 1315 1330 1372 1403 2945 2989 3003 3024 3053", "poses_and_their_eV_above_it_on_the_structures_mesh": [["C to 3 Rh (×2); C to 1 Rh (×5); C to 2 Rh; O to 1 Rh", 0.0], ["C to 4 Rh; C to 1 Rh (×5); C to 2 Rh; C to 3 Rh; O to 1 Rh", 0.06], ["C to 4 Rh; C to 1 Rh (×5); C to 2 Rh; C to 3 Rh; O to 1 Rh", 0.18], ["C to 4 Rh; C to 1 Rh (×6); C to 2 Rh", 0.36]], "structure_Å": "C1 0.00 0.00 0.10; C2 0.08 -0.95 1.19; H3 -0.52 -0.79 2.10; C4 1.19 -1.90 1.30; H5 1.25 -2.41 2.27; C6 2.48 -1.83 0.57; C7 3.71 -2.46 1.10; H8 3.65 -3.53 1.34; C9 4.84 -1.76 1.63; H10 5.56 -2.36 2.19; C11 4.85 -0.33 1.89; H12 5.39 0.04 2.77; C13 3.81 0.49 1.35; O14 3.34 1.56 1.89; Rh(s) -1.44 0.70 -1.19; Rh(s) 0.64 -0.97 -1.51; Rh(s) 1.00 1.58 -0.62; Rh(s) -0.64 -2.67 0.10; Rh(s) 2.71 -2.67 -1.34; Rh(s) 3.07 -0.15 -0.49; Rh(s) 5.18 -1.96 -0.52; Rh(s) 5.58 0.65 0.07; Rh(s) 3.41 2.48 0.02"}, "run_times": ["a search for a fragment's poses with the learned potential PET-MAD (86 atoms): 680 s on 16 vCPUs (AMD EPYC).", "relaxations with a learned potential, and not DFT (86 atoms): 31 s on one shared H100.", "rev-vdW-DF2 relaxation of a slab, 6 runs (72 to 86 atoms): 34 to 504 s each on 16 vCPUs (AMD EPYC, Intel Xeon).", "rev-vdW-DF2 single point on a slab, with a search for lower electronic states, 4 runs (72 to 86 atoms): 25 to 843 s each on 16 vCPUs (AMD EPYC, Intel Xeon).", "r²SCAN+rVV10 single point on a slab, with a search for lower electronic states, 2 runs (72 to 86 atoms): 122 to 401 s each on 16 vCPUs (AMD EPYC, Intel Xeon).", "optB88-vdW single point on a slab, with a search for lower electronic states, 2 runs (72 to 86 atoms): 38 to 60 s each on 16 vCPUs (AMD EPYC).", "RPBE single point on a slab, with a search for lower electronic states, 2 runs (72 to 86 atoms): 29 to 64 s each on 16 vCPUs (AMD EPYC, Intel Xeon).", "rev-vdW-DF2 force constants of an adsorbate by finite differences in the DFT code, 3 runs (86 atoms): 625 to 967 s each on 16 vCPUs (AMD EPYC, Intel Xeon)."]}